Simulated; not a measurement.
{"formula": "Fe4Rh2Pd2Pt", "space_group": "C2/m", "property": "electric field gradients and quadrupole couplings", "method": {"name": "r²SCAN", "program": "our DFT code", "known_error": "These runs use our DFT code's usual PAW data, as the ground state did."}, "notes": ["The gradients are for atoms at rest. Vzz is the tensor's principal value of largest size. A coupling is the size of eQVzz/h, for the isotope's tabulated quadrupole moment Q (Stone, IAEA, INDC(NDS)-0833, 2021). A site's number counts its element's sites in the structure's order.", "Spin–orbit coupling is left out, which can move the gradients at and beside Pt. In our tests it moved some heavy elements' by next to nothing, and Bi's in Bi₂Se₃ by over half.", "We haven't compared a gradient at Pt with measurement, so the known error doesn't cover it.", "The gradients are those of the magnetic state, whose order, uneven filling of the orbitals or slight distortion can give a site a gradient or an asymmetry that the structure's symmetry forbids. Where it makes a site's atoms differ, the largest is given. An NQR line leaves out the hyperfine field of that order, which would split it.", "The remaining notes are on the crystal's structure and ground state.", "r²SCAN puts the magnetic metals Cr, Fe and Co too low in energy beside many of their compounds, so one that has been made can seem unstable, most of all where that element is among its competing phases.", "The magnetic orders were compared without spin–orbit coupling, which is strong on Rh, and can change which is lowest.", "r²SCAN can give a metal moments that are too large, or that the real one lacks, and can choose the wrong order."], "values": {"sites": {"Fe1": {"Vzz_1e21_V_per_m2": 2.36, "asymmetry": 0.07}, "Fe2": {"Vzz_1e21_V_per_m2": 2.06, "asymmetry": 0.04}, "Rh": {"Vzz_1e21_V_per_m2": -1.12, "asymmetry": 0.73}, "Pd": {"Vzz_1e21_V_per_m2": 1.51, "asymmetry": 0.02, "isotope": "105Pd", "quadrupole_coupling_size_MHz": 24.0, "highest_NQR_line_MHz": 7.21}, "Pt": {"Vzz_1e21_V_per_m2": 4.69, "asymmetry": 0.78, "Vzz_axis": "at 44° to its shortest bond (to Fe)"}}}, "structure": {"cell": {"a": 11.728, "b": 3.663, "c": 6.085, "beta": 108.59}, "sites": [["Fe", "4i", 0.2271, 0, 0.334], ["Fe", "4i", 0.4466, 0, 0.6697], ["Rh", "4i", 0.1126, 0, 0.6525], ["Pd", "4i", 0.332, 0, 0.9915], ["Pt", "2a", 0, 0, 0]], "relaxed_in": "r²SCAN", "starting_structure": "a calculated one from the Alexandria database"}, "ground_state": {"method": "r²SCAN", "program": "our DFT code", "energy_above_hull_meV_per_atom": 95, "magnetic_order": "ferromagnetic"}, "notes_on_the_results": {"notes": ["By Löwdin's projections in our DFT code, Pt's d orbitals hold 9.08 electrons, and dxy + dx²−y² − (dxz + dyz)/2 − dz² is −0.01, with z along the axis of Vzz. These counts move charge from anions to cations, so they compare only between sites with like neighbours, and to about 0.03 electron. A positive imbalance makes Vzz more positive, but uneven p orbitals, which aren't counted, often outweigh it.", "The gradient at Pd and Pt is what is left of large parts that cancel. In our repeats of gradients over 0.3 × 10²¹ V/m² that passed our other checks, our DFT code's and VASP's sizes differed by over a quarter at 3 of 36 sites of Pd.", "At Fe1, Fe2, Rh and Pd, a coarser mesh of k-points may change the gradient by up to a quarter, or by 0.04 × 10²¹ V/m² where it is small."]}, "run_times": {"this_property": ["Our DFT code, r²SCAN single point with electric field gradients (9 atoms, 3,430 k-points, spin-polarised): 5.3 min on 16 vCPUs (Intel Xeon).", "Our DFT code, r²SCAN single point with electric field gradients on a coarser k-mesh as a check (9 atoms, 1,617 k-points, spin-polarised): 2.8 min on 16 vCPUs (Intel Xeon).", "Our DFT code, r²SCAN single point (9 atoms, 784 k-points, spin-polarised): 93 s on 16 vCPUs (Intel Xeon).", "Together these used 2.6 vCPU-hours."]}}